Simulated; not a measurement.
{"formula": "ScFe2Pt9", "space_group": "P4/mmm", "property": "magnetocrystalline anisotropy and orbital moments", "method": {"name": "r²SCAN with spin–orbit coupling, in the projected form, by second variation, summed by tetrahedra", "program": "dft", "known_error": "On 20 ferromagnetic metals in our tests, given their measured structures and orders, it had the measured easy direction for 16 and the anisotropy constant within a factor of two for 10, but another order can reverse its sign. r²SCAN has no unique form for spins that can tilt. On 60 random magnets with small cells, in the DFT code but with smearing, older PAW data and coarser k-meshes, the spin–orbit part in its multicollinear form, which we trust less, differed from the projected form's by a median of 21%, and had the other sign for 6. In the projected form, second variation came within 10% of self-consistent runs for 56 of the 58 of those that had both."}, "notes": ["In the calculated order, spins are opposed in all of the Fe–Fe pairs at 3.78 Å and in none at 3.93 Å. The real crystal's pattern can be another.", "With so heavy an element, second variation can be a third off a self-consistent result.", "The anisotropy is for 0 K, and includes the dipolar energy. We haven't tested the orbital moments against measurements.", "An element's sites are numbered as they come in the structure.", "The remaining notes are on the crystal's structure and ground state.", "r²SCAN puts the magnetic metals Cr, Fe and Co too low in energy beside many of their compounds, so one that has been made can seem unstable, most of all where that element is among its competing phases.", "A non-collinear magnetic order, of which none was calculated, may be lower.", "r²SCAN can give a metal moments that are too large, or that the real one lacks, and can choose the wrong order."], "values": {"anisotropy_constant_MJ_per_m3": -1.44, "anisotropy_energy_meV_per_magnetic_atom": -0.81, "easy_plane_at_right_angles_to": "c", "direction_is_clear_of_the_k_point_error": true, "orbital_moments_μB": {"spins along c": {"Fe": 0.059, "Pt1": 0.025, "Pt3": 0.062, "Pt4": 0.047}, "spins along a": {"Fe": 0.049, "Pt1": 0.033, "Pt3": 0.043, "Pt4": 0.052}}}, "structure": {"cell": {"a": 3.929, "c": 11.688}, "sites": [["Sc", "1a", 0, 0, 0], ["Fe", "2g", 0, 0, 0.3382], ["Pt", "1c", 0.5, 0.5, 0], ["Pt", "2e", 0, 0.5, 0.5], ["Pt", "2h", 0.5, 0.5, 0.3363], ["Pt", "4i", 0, 0.5, 0.1736]], "relaxed_in": "r²SCAN", "starting_structure": "a calculated one from the Alexandria database"}, "ground_state": {"method": "r²SCAN", "program": "dft", "energy_above_hull_meV_per_atom": 3, "magnetic_order": "antiferromagnetic"}, "notes_on_the_results": {"notes": ["Spin–orbit coupling is added to the collinear state by second variation. In r²SCAN the spin moments within atomic spheres are Fe ±3.62, Pt1 ±0.16, Pt3 ±0.26, Pt4 ±0.24 μB.", "The spins lie in the plane at right angles to c. Along c they cost 0.81 meV per magnetic atom more, so K = −1.44 MJ/m³, to within about 0.07 from the k-points and how they are summed.", "In meV per magnetic atom, the energy along a less that along c is made of −0.71 from spin–orbit coupling in second variation with smearing, +0.01 from removing the smearing and −0.11 from the dipolar fields between the atoms (without a sample's shape). Half the change in each element's spin–orbit energy is Sc +0.00, Fe +0.15, Pt −0.78. That splits what two elements cause together equally between them, and would add up to the first part if second order were exact.", "Orbital moments are means over a site's atoms, projected on orthogonalised (Löwdin) atomic orbitals, in second variation, and positive where parallel to the atom's spin.", "The dipolar part is summed over the spin density of the run without spin–orbit coupling. It leaves out each atom's field on itself, taking an atom to be all the points that lie nearest to it.", "In its projected form, r²SCAN sees the spin density only along the direction that is being tested, so a tilt of the spins away from that direction has no exchange field.", "The finest k-mesh has 2,646 points. The directions' energies are summed on it by tetrahedra, which have no smearing but converge more slowly with the k-mesh. The density, the spin and orbital moments and the elements' shares have a Gaussian smearing of 0.1 eV. The PAW data and the cutoff, of 627 eV, are the defaults of the DFT code."]}, "run_times": {"this_property": ["r²SCAN single point (24 atoms, 98 k-points, spin-polarised): 81 s on 8 vCPUs (Intel Xeon).", "NumPy and SciPy, dipolar sum over the spin density: 25 s on 8 vCPUs (Intel Xeon).", "r²SCAN single point with force-theorem magnetic anisotropy, continued from the converged state, 3 runs (24 atoms, 98 k-points, spin-polarised): from 5.0 min to 28 min (2,646-point k-mesh for the non-self-consistent bands) on 8 vCPUs (Intel Xeon), summing to 46 min.", "Together these used 6.3 vCPU-hours."]}}